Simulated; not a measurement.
{"formula": "Hf8Fe2Pt", "space_group": "C2/m", "property": "relaxed structure and formation energy", "method": {"name": "r²SCAN", "program": "dft", "known_error": "On magnetic metals in our tests, it missed measured formation enthalpies by 0.08 eV per atom and volumes by 2% on average. Its competing phases and elements may have used any of our builds. Put on one zero, their energies agreed within 0.13 meV per atom in nine of ten, but about one magnetic run in fifty ended in another state."}, "notes": ["A learned potential took the relaxation's first steps, and DFT finished it. No distortion of lower symmetry was looked for, except any that an order of spins or orbitals brings, so the crystal may be unstable against one.", "The values with spin–orbit coupling rest on a further run, with no atom moved and the spins started along c. All the others leave it out.", "The hull is built from a list of measured and predicted phases of these elements, in the same method. Most of those were relaxed by a learned potential and then loosely by DFT, which in a few left the potential's cell as it was.", "In our tests the cohesive energies of 22 transition metals missed by 0.4 eV per atom on average, and a compound carries its elements' errors in proportion.", "The states at the Fermi level are averaged over about 0.1 eV.", "A label such as Hf1 counts that element's sites, in the structure's order.", "The formation energy is relative to hcp Hf, ferromagnetic bcc Fe and fcc Pt.", "Our list of phases has no other structure of this formula, so none was compared.", "r²SCAN puts the magnetic metals Cr, Fe and Co too low in energy beside many of their compounds, so one that has been made can seem unstable, most of all where that element is among its competing phases. In our tests, the formation energies of CoSb, Co₂P, Zr₂Co, HfCo₂, FeGe, FeSi and Cr₃Si lay about 0.1 to 0.2 eV per atom above measured ones, but those of Pt's alloys with Cr or Fe (CrPt₃, FePt, FePt₃ and Fe₃Pt) lay about as far below."], "caution": "Some of these results are doubtful; see the notes after them.", "values": {"formation_energy_eV_per_atom": -0.157, "energy_above_hull_meV_per_atom": 144, "cohesive_energy_eV_per_atom": 6.15, "band_gap_eV": 0.0, "states_at_fermi_level_per_eV_per_atom": 0.74, "unenhanced_sommerfeld_coefficient_mJ_per_K2_per_mol_of_atoms": 1.75, "density_g_per_cm3": 13.49, "volume_Å3_per_atom": 19.41, "magnetic_order": "antiferromagnetic", "kind_of_order_is_decided_in_this_method": false, "net_moment_μB_per_formula_unit": 0.0, "formation_energy_with_spin_orbit_eV_per_atom": -0.16, "band_gap_with_spin_orbit_eV": 0.0, "states_at_fermi_level_with_spin_orbit_per_eV_per_atom": 0.75, "dimensions_of_bonding": 3, "is_polar": false, "nearest_neighbours_Å": {"Hf–Fe": 2.35, "Hf–Pt": 2.8}, "neighbours": {"Hf1": "2 Fe at 2.75 Å, 1 Pt at 2.80 Å and 10 Hf at 2.97 to 3.62 Å", "Hf2": "3 Fe (1 at 2.51 and 2 at 2.77 Å), 1 Pt at 2.95 Å and 9 Hf at 2.97 to 3.62 Å", "Hf3": "4 Fe (1 at 2.60, 2 at 3.29 and 1 at 3.56 Å) and 11 Hf at 3.01 to 3.75 Å", "Hf4": "1 Fe at 2.35 Å, 2 Pt at 2.80 Å and 10 Hf at 3.06 to 3.66 Å [1 more Fe at 3.60 Å]", "Fe": "9 Hf (7 at 2.35 to 2.77 and 2 at 3.29 Å)", "Pt": "8 Hf (6 at 2.80 and 2 at 2.95 Å) [cube]"}, "lowest_mixture_of_other_formulas": [{"formula": "Hf", "share_of_atoms": 0.455}, {"formula": "HfFe2", "space_group": "Fd-3m", "share_of_atoms": 0.273, "formation_energy_eV_per_atom": -0.256, "structure_is_from": "the Materials Project"}, {"formula": "Hf2Pt", "space_group": "Fd-3m", "share_of_atoms": 0.273, "formation_energy_eV_per_atom": -0.846, "structure_is_by_analogy": true}], "energy_above_that_mixture_meV_per_atom": 144}, "structure": {"cell": {"a": 16.563, "b": 4.535, "c": 6.065, "beta": 110.41}, "sites": [["Hf", "4i", 0.096, 0, 0.4826], ["Hf", "4i", 0.1784, 0, 0.0036], ["Hf", "4i", 0.2984, 0, 0.6546], ["Hf", "4i", 0.4696, 0, 0.2311], ["Fe", "4i", 0.3331, 0, 0.2685], ["Pt", "2a", 0, 0, 0]], "relaxed_in": "r²SCAN", "before_relaxation": {"source": "a calculated one from the Alexandria database", "space_group": "C2/m", "cell": {"a": 16.636, "b": 4.537, "c": 6.084, "beta": 110.1}, "sites": [["Hf", "4i", 0.0954, 0, 0.4816], ["Hf", "4i", 0.1785, 0, 0.0021], ["Hf", "4i", 0.2976, 0, 0.6543], ["Hf", "4i", 0.4692, 0, 0.2319], ["Fe", "4i", 0.3321, 0, 0.2696], ["Pt", "2a", 0, 0, 0]]}}, "notes_on_the_results": {"notes": ["The magnetic order is undecided, since the lowest states are too close to rank with confidence. DFT often gives a metal weak moments that the real one lacks, so this one's may not be real."]}, "run_times": {"relaxation_and_ground_state": ["The learned potential PET-OMat, first guess at the structure, which DFT may not use (11 atoms): 13 s on 4 vCPUs (AMD EPYC).", "r²SCAN single point, 2 runs (11 atoms): 52 s (48 k-points, spin-polarised) and 56 s (200 k-points, light settings) on 4 vCPUs (Intel Xeon).", "r²SCAN single point, 22 runs (spin-polarised): from 15 s (11 atoms, 160 k-points, light settings) to 4.7 min (22 atoms, 240 k-points) on 16 vCPUs, summing to 27 min.", "r²SCAN relaxation, 3 runs (spin-polarised): from 1.9 min (11 atoms, 200 k-points, 9 steps) to 5.6 min (22 atoms, 240 k-points, 6 steps) on 16 vCPUs (Intel Xeon), summing to 9.4 min.", "r²SCAN single point, 4 runs (22 atoms, spin-polarised, light settings): from 3.7 min (100 k-points) to 8.0 min (96 k-points) on 16 vCPUs (Intel Xeon), summing to 23 min.", "r²SCAN single point with band energies (22 atoms, 240 k-points, bands at 162 k-points, spin-polarised): 4.3 min on 16 vCPUs (Intel Xeon).", "r²SCAN single point with density of states (22 atoms, 50 k-points, 400-point k-mesh for the density of states, spin-polarised): 1.9 min on 16 vCPUs (Intel Xeon).", "r²SCAN+SOC single point with density of states (22 atoms, 50 k-points, 400-point k-mesh for the density of states): 4.1 min on 16 vCPUs (AMD EPYC).", "Together these used 19 vCPU-hours."]}}